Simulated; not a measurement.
{"step": "MoO(C6H6)* → Mo(C6H6)* + O*", "abbreviations": {"C6H6": "benzene, C6H6"}, "face": "Mo(111)", "about": "Part of a network of reactions for the thermal atomic layer deposition of Mo on itself. The slab was cut from the crystal at rev-vdW-DF2's lattice (a = 3.149 Å), and is 9.7 Å thick, with its lowest 50% of atoms held. In rev-vdW-DF2 its surface energy is 8% above that of the lowest face that was tried, (110). In rev-vdW-DF2's tests of this slab with Cl, CO and an adatom, a finer k-mesh than the energies' moved an energy of adsorption by up to 0.03 eV (1.5%), a wider cell (where the site was the same) by 0.010 eV (0.6%), and more held layers by 0.06 eV (3.7%), where the percentages are of those energies' mean size.", "method": "Plane-wave PAW DFT in our DFT code. rev-vdW-DF2 made the structures and vibrations, from starts that learned potentials proposed, and r²SCAN+rVV10, optB88-vdW and RPBE are single points on those structures. optB88-vdW is close kin to rev-vdW-DF2, so their agreement shows little, and RPBE has no dispersion, so it binds large fragments too weakly. A star marks what is adsorbed. Each fragment is alone in its cell on a clean face, where a film that grows is crowded and rough. Energies are electronic, with no zero-point energy unless they say so. The slab is Mo84, with its lowest 42 atoms held, in a cell of 1.20 nm² by 27.5 Å, with a dipole correction. Its k-mesh is 2×2 shifted for structures and 3×3 shifted for energies, which are extrapolated from a Gaussian smearing of 0.2 eV. Each energy had a search for lower electronic states. rev-vdW-DF2's also tested for a magnet, and the other methods have spin only where it found one. Wavenumbers are with the slab held still, so by the reduced mass the stretch of a bond to one of its atoms is too low, by up to about half where that atom is much the lighter. Reactants and products are each at their lowest found, and apart, from runs that aren't among those timed here. Atoms count as bonded within 1.22 times the sum of their covalent radii plus 0.1 Å, and hollows of different stacking aren't told apart.", "search": "The learned potential PET-MAD began 18 scans and 40 guesses with the bonds half made, and refined the lowest, which it also tried at 24 other places. Another learned potential climbed from 32 copies of the lowest tops. DFT tried 2 of the lowest paths, and a lower one may exist. Moves between sites and conformers are taken to be faster than the step. One calculator jumped between all these structures, which is the likely cause of any warning on its trajectory's energy.", "known_errors": ["Against 15 barriers of small molecules on Ru, Rh, Ir and NiAl, derived from measurements (three are those of functionals that match molecular beams, one of them RPBE), the mean absolute error was 0.41 eV (46% of the mean size) in rev-vdW-DF2, 0.50 (55%) in r²SCAN+rVV10, 0.35 (39%) in optB88-vdW and 0.16 (18%) in RPBE. On average rev-vdW-DF2 put the 7 from the gas 0.56 eV (77%) too low, the 5 splittings on the surface 0.29 eV (31%) too low and the 3 recombinations 0.28 eV (22%) too high. In rev-vdW-DF2, 29 differences between them of over 0.2 eV (0.87 on average) were 58% off, and 86% had the right sign. So rev-vdW-DF2 missed our pass mark (0.2 eV and 25%, with differences under 50% off and 85% right in sign). RPBE met it. Trends between faces are barely tested. No measured case had a halogen, a precursor or a large ligand, or was on Mo or a silicide.", "In all 26 whole reactions that were checked against tabulated enthalpies (of metal halides, carbonyls and RuO₄), all four methods put the way from the gaseous precursor to the film too far uphill, by a mean 1.6 to 1.9 eV a molecule (47% to 57% of the mean size). Their spread doesn't show this error, and how it's shared among the steps is unknown.", "A random 162 steps were searched again on PET-MAD alone, about three times as hard and from another seed. In rev-vdW-DF2 its top was over 0.1 eV lower (about 14% of a typical barrier) in 24, and that much higher in 11. Only 10 of the lower ones were converged saddles that lead to the products, and those were at most 0.5 eV lower.", "As a test of the program alone, VASP made r²SCAN+rVV10 single points on the same structures for 1099 steps of smaller fragments without spin. Its barriers differed from our DFT code's by a mean 0.004 eV (0.6% of their mean size), and by at most 0.03."], "outcome": "The top is a saddle that was converged on DFT's forces, with a negative curvature along its mode. DFT relaxations from its two sides gave the structures before and after it. Those could stop at 0.05 eV/Å, so either may be a shelf and no true minimum.", "top_above_the_reactants_eV": {"rev-vdW-DF2": 0.75, "r²SCAN+rVV10": 0.81, "optB88-vdW": 0.71, "RPBE": 0.62, "range": "0.19 eV, 26% of their mean size (0.10 eV without RPBE)"}, "reaction_energy_eV": {"rev-vdW-DF2": 0.03, "r²SCAN+rVV10": 0.01, "optB88-vdW": -0.05, "RPBE": -0.15, "range": "0.18 eV, of values near zero (0.08 eV without RPBE)", "signs": "too near zero to tell"}, "rates": {"about": "By transition-state theory, at kT/h over the highest in free energy of the top and the two sides, with no tunnelling, diffusion or count of equivalent paths. Where two fragments meet, a constant is per site, and is to be multiplied by both coverages. The adsorbate's atoms vibrate harmonically on a rigid slab, with imaginary modes and those under 50 cm⁻¹ raised to that, which understates the entropy of what is loosely bound.", "°C": [200, 300, 400], "forward": {"rev-vdW-DF2_zero_point_change_to_the_top_eV": -0.03, "rev-vdW-DF2_prefactor_over_the_top_at_300_°C_per_s": "9.2e+12", "log10_rate_constant_per_s": {"rev-vdW-DF2": [5.2, 6.6, 7.6], "r²SCAN+rVV10": [4.6, 6.1, 7.2], "optB88-vdW": [5.7, 7.0, 7.9], "RPBE": [6.7, 7.8, 8.6], "range": [2.1, 1.7, 1.4], "range_without_RPBE": [1.1, 0.9, 0.7]}}, "backward": {"rev-vdW-DF2_zero_point_change_to_the_top_eV": -0.11, "rev-vdW-DF2_prefactor_over_the_top_at_300_°C_per_s": "9.1e+11", "log10_rate_constant_per_s": {"rev-vdW-DF2": [5.5, 6.6, 7.5], "r²SCAN+rVV10": [4.7, 6.0, 6.9], "optB88-vdW": [5.0, 6.3, 7.1], "RPBE": [5.0, 6.2, 7.1], "range": [0.8, 0.6, 0.6], "range_without_RPBE": [0.8, 0.6, 0.6]}}}, "in_rev-vdW-DF2": {"apart": {"MoO(C6H6)*": "Mo to 7 Mo; C to 2 Mo (×3); C to 1 Mo (×2); H to 1 Mo; O to 1 Mo", "Mo(C6H6)*": "Mo to 7 Mo", "O*": "O to 4 Mo"}, "along_the_path": {"before": {"eV_against_the_top_on_the_structures_mesh": -0.74, "parting_Mo1–O14_Å": 1.98, "bonded": "Mo to 7 Mo; C to 2 Mo (×3); C to 1 Mo (×2); H to 1 Mo; O to 1 Mo"}, "top": {"eV_against_the_top_on_the_structures_mesh": 0.0, "parting_Mo1–O14_Å": 3.56, "bonded": "Mo to 7 Mo; C to 2 Mo (×3); C to 1 Mo (×2); H to 1 Mo; O to 1 Mo"}, "after": {"eV_against_the_top_on_the_structures_mesh": -0.63, "parting_Mo1–O14_Å": 4.16, "bonded": "Mo to 7 Mo; C to 2 Mo (×3); C to 1 Mo (×2); H to 1 Mo; O to 2 Mo"}}, "at_the_top": {"bonds_to_the_slab_Å": {"Mo1–Mo(s)": [2.52, 2.59, 2.72, 2.73, 3.0, 3.0, 3.09], "C2–Mo(s)": [2.39, 2.63], "C4–Mo(s)": [2.5], "C8–Mo(s)": [2.5], "C10–Mo(s)": [2.38, 2.65], "C12–Mo(s)": [2.23, 2.44], "H13–Mo(s)": [2.11], "O14–Mo(s)": [1.74]}, "own_bonds_Å": {"Mo1–C4": 2.47, "C2–C4": 1.45, "Mo1–C6": 2.18, "C4–C6": 1.44, "Mo1–C8": 2.47, "C6–C8": 1.44, "C8–C10": 1.45, "C2–C12": 1.46, "C10–C12": 1.46}, "bader_charge_e": -1.69, "bader_charges_e": {"Mo1": 0.26, "C2": -0.2, "C4": -0.21, "C6": -0.19, "C8": -0.21, "C10": -0.2, "C12": -0.28, "O14": -0.89}, "work_function_eV": {"clean": 4.27, "with_it": 4.1}, "d_band_centre_of_the_bonded_atoms_when_clean_eV": -0.16, "largest_move_of_a_slab_atom_Å": 0.35, "wavenumbers_cm-1": "101i 110 127 137 139 170 177 189 242 270 328 343 490 538 545 595 679 711 729 787 787 805 838 876 892 954 1016 1026 1098 1101 1244 1283 1315 1355 1355 1374 2604 3021 3023 3044 3047 3070", "structure_Å": "Mo1 0.00 0.00 0.90; C2 -2.97 -0.69 1.80; H3 -3.75 -1.45 1.90; C4 -1.69 -0.94 2.44; H5 -1.53 -1.90 2.93; C6 -0.88 0.17 2.89; H7 -0.11 0.02 3.65; C8 -1.21 1.50 2.45; H9 -0.69 2.34 2.94; C10 -2.49 1.77 1.81; H11 -2.92 2.76 1.91; C12 -3.44 0.68 1.58; H13 -4.47 0.89 1.98; O14 3.38 -0.62 1.82; Mo(s) -0.07 0.02 -1.62; Mo(s) -2.69 0.53 -0.52; Mo(s) 0.74 -2.43 -0.69; Mo(s) 1.58 1.99 -0.70; Mo(s) -0.92 2.45 0.15; Mo(s) 2.49 -0.47 0.33; Mo(s) -1.76 -1.93 0.15; Mo(s) -5.31 1.06 0.06"}}, "run_times": ["a search for a fragment's poses with the learned potential PET-MAD (98 atoms): 814 s on 16 vCPUs (AMD EPYC).", "a search for a step's saddles with the learned potential PET-MAD (98 atoms): 1,205 s on 16 vCPUs (AMD EPYC).", "rev-vdW-DF2 search for a saddle and its ends in our DFT code, with the learned potential PET-MAD choosing the steps (98 atoms): 1,128 s on 16 vCPUs (Intel Xeon).", "rev-vdW-DF2 relaxation of a slab in our DFT code (84 atoms): 71 s on 16 vCPUs (Intel Xeon).", "rev-vdW-DF2 single point on a slab in our DFT code, with a search for lower electronic states, 3 runs (84 to 98 atoms): 73 to 1,563 s each on 16 vCPUs (AMD EPYC, Intel Xeon).", "r²SCAN+rVV10 single point on a slab in our DFT code, with a search for lower electronic states, 2 runs (84 to 98 atoms): 220 to 266 s each on 16 vCPUs (AMD EPYC).", "optB88-vdW single point on a slab in our DFT code, with a search for lower electronic states, 2 runs (84 to 98 atoms): 70 to 107 s each on 16 vCPUs (AMD EPYC).", "RPBE single point on a slab in our DFT code, with a search for lower electronic states, 2 runs (84 to 98 atoms): 80 to 97 s each on 16 vCPUs (AMD EPYC).", "searches for saddles and their ends with a learned potential, and not DFT (98 atoms): 30 s on one shared H100.", "rev-vdW-DF2 force constants of an adsorbate by finite differences in our DFT code, 3 runs (98 atoms): 764 to 1,788 s each on 16 vCPUs (AMD EPYC, Intel Xeon)."]}